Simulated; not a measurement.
{"formula": "KLiPbO3", "space_group": "P2_1/m", "property": "band gap", "method": {"name": "HSE06, without phonons or spin–orbit coupling, but for the values that name the coupling", "program": "dft", "known_error": "In our tests on 150 semiconductors to which it gave 1 to 4 eV, HSE06 missed the measured gap by 0.3 eV on average, and was up to about 1 eV too narrow in ionic ones."}, "notes": ["HSE06's band edges were sought on its k-mesh, at points where the ground state's bands lie at or near their edges, and where its own levels pointed to a narrower gap. So a place that symmetry doesn't fix is usually taken from those bands, and is only rough.", "The change that spin–orbit coupling makes to the gap is from HSE06 made self-consistent with it.", "Coordinates of k are in the reciprocal axes of the conventional cell."], "structure": {"cell": {"a": 7.488, "b": 3.403, "c": 7.419, "beta": 107.59}, "sites": [["K", "2e", 0.2494, 0.25, 0.2915], ["Li", "2e", 0.9082, 0.25, 0.4222], ["Pb", "2e", 0.3423, 0.25, 0.8212], ["O", "2e", 0.0518, 0.25, 0.6814], ["O", "2e", 0.6358, 0.25, 0.3591], ["O", "2e", 0.6471, 0.25, 0.9677]], "relaxed_in": "r²SCAN", "starting_structure": "a calculated one from the Alexandria database"}, "values": {"band_gap_eV": 2.68, "gap_type": "indirect", "valence_top_at": "near k = (0, 0.22, 0)", "conduction_bottom_at": "Γ", "least_direct_gap_eV": 2.81, "least_direct_gap_at": "Γ", "band_gap_with_spin_orbit_eV": 2.7, "least_direct_gap_with_spin_orbit_eV": 2.83}, "ground_state": {"method": "r²SCAN", "program": "dft", "energy_above_hull_meV_per_atom": 18, "band_gap_eV": 1.72, "band_gap_with_spin_orbit_eV": 1.74, "magnetic_order": "none"}, "run_times": {"this_property": ["HSE06 single point with band energies, 2 runs (12 atoms): 8 s (48 k-points, bands at 5 k-points) and 8 s (30 k-points, bands at 1 k-point) on 16 vCPUs (AMD EPYC).", "HSE06+SOC single point with band energies (12 atoms, 30 k-points, bands at 1 k-point): 31 s on 16 vCPUs (AMD EPYC).", "Together these used 13 vCPU-minutes."]}}